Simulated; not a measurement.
{"formula": "YAlSe3", "space_group": "Cmc2_1", "property": "refractive index and optical absorption", "method": {"name": "r²SCAN+rVV10 by independent particles, moved to HSE06's gap, without excitons, local fields, phonons or spin–orbit coupling", "program": "dft", "known_error": "In our tests on 54 crystals with direct gaps over 1.2 eV, it missed the refractive index measured below the gap by 3% on average, while Abbe numbers were about a quarter too high, and absorption near the edge was often only half the measured."}, "notes": ["Local fields would lower the index and the absorption most for light polarised perpendicular to its layers. In our tests on four layered semiconductors, that index less the one within the layers was 0.2 to 0.6 too high, so a large birefringence may be half the real one, and a small one many times too small or of the wrong sign.", "The onsets share the error of HSE06's gap. In our tests on 150 semiconductors to which it gave 1 to 4 eV, HSE06 missed the measured gap by 0.3 eV on average, and was up to about 1 eV too narrow in ionic ones.", "The remaining notes are on the crystal's structure and ground state.", "The gap in r²SCAN+rVV10 is typically 20 to 30% too narrow, by our tests."], "caution": "Some of these results are doubtful; see the notes after them.", "values": {"refractive_index_at_long_wavelengths": 2.39, "electronic_permittivity": 5.73, "refractive_index_at_589_nm": 2.55, "refractive_index_at_589_nm_by_polarisation": {"along a": 2.58, "along b": 2.47, "along c": 2.59}, "birefringence_at_long_wavelengths": 0.096, "birefringence_at_589_nm": 0.124, "abbe_number": null, "onset_of_direct_absorption_at_1_per_μm_eV": 2.95, "onset_above_band_gap_eV": 0.27, "onset_of_direct_absorption_at_10_per_μm_eV": 3.42, "direct_absorption_at_589_nm_per_μm": 0, "efficiency_of_an_ideal_solar_cell_0.5_μm_thick_by_direct_absorption_percent": 5.4}, "structure": {"cell": {"a": 3.997, "b": 20.787, "c": 6.602}, "sites": [["Y", "4a", 0, 0.1655, 0], ["Al", "4a", 0, 0.3886, 0.0721], ["Se", "4a", 0, 0.061, 0.7125], ["Se", "4a", 0, 0.283, 0.231], ["Se", "4a", 0, 0.3963, 0.718]], "relaxed_in": "r²SCAN+rVV10", "starting_structure": "a calculated one from the Alexandria database"}, "ground_state": {"method": "r²SCAN+rVV10", "program": "dft", "energy_above_hull_meV_per_atom": 24, "magnetic_order": "none"}, "notes_on_the_results": {"notes": ["Every transition is moved up by 0.46 eV, which makes the least direct gap 2.74 eV, as in HSE06. The band gap in HSE06 is 2.68 eV, and without phonons nothing is absorbed between the two.", "The transition across r²SCAN+rVV10's least direct gap, at Γ, is weak: its Kane energy 2|p|²/m is 0.22 eV, as a mean over polarisations (0.04 along a, 0.57 along b and 0.05 along c). Several states lie at each end, and the Kane energy is summed over those at one end. The first transition at that point whose mean Kane energy is 1 eV or more lies 0.31 eV higher.", "The polarisations' onsets lie close together: their spread, from where one reaches 1 per μm to where all do, is 0.03 eV.", "Up to 10 eV, the mean ε₂, smoothed by 0.1 eV, has peaks of 7.4 at 4.9 eV and 9.1 at 6.5 eV.", "The mean index rises by 0.1423 from 656 to 486 nm, for an Abbe number of 10.9, which doesn't count, since the crystal absorbs at or near those wavelengths.", "Sunlight (AM1.5G) offers 4.1 mA/cm² above the band gap of 2.68 eV, of which a film 500 nm thick on a mirror, with no reflection at its front, absorbs 2.5 by direct transitions. With only the radiative loss of a perfect absorber with that gap, a film's efficiency would be 5.4%.", "Spin–orbit coupling, which is left out, narrows the least direct gap by 0.14 eV, and may move the onsets by as much.", "The remaining notes are on the crystal's structure and ground state.", "The crystal's relaxation began in space group Cm with 10 atoms in the primitive cell, and ended within 0.03 Å of the higher symmetry of space group Cmc2_1."]}, "run_times": {"this_property": ["HSE06 single point with band energies (10 atoms, 36 k-points, bands at 3 k-points): 28 s on 16 vCPUs (AMD EPYC).", "r²SCAN+rVV10 single point with independent-particle optics, 2 runs (10 atoms, 60 k-points): 47 s (1 k-point for the optics, 29 empty bands) and 15 min (60 empty bands, k·p interpolation between the k-points) on 4 vCPUs (AMD EPYC).", "Together these used 71 vCPU-minutes."]}}